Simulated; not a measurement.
{"material": "amorphous SiO₂/largely crystalline HfO₂ with an oxide layer of 50% Mg and 50% Po, at 10.9×10¹⁴ cations/cm²", "family": "thinner and thicker dipole layers between amorphous silica and largely crystalline hafnia", "design": {"dopant": "Mg", "codopant": "Po", "share": 50, "cations": 12}, "added_cations_1e14_per_cm2": {"Mg": 5.44, "Po": 5.44}, "method": "Learned potentials made this structure. NEP89 quenched the two films, and PET-MAD relaxed them, and then, with every mass set to 25 u, melted the middle of the stack at 5000 K, held it at 3200 K for 4.5 ps, cooled it to 1400 K in 9 ps and then to 100 K, and relaxed it. r²SCAN at 500 eV (PAW, Γ point, dipole correction) then relaxed it for up to 12 steps, towards 0.12 eV/Å. Atoms tagged 0 stayed where the potentials put them, and those tagged 2 moved as one body. The undoped stacks' and crystalline oxides' values were calculated beforehand in the DFT code, with the same PAW files. A threshold shift is the vacuum step of a blank, which is the same stack with a layer of HfO₂, less this stack's. The blank's layer has as many cations as this one. What HSE06 adds to the blank is taken from a blank with eight. No cell was tested for whether bonds still join the silica to the hafnia.", "check_against_measurements": "At this dose the method failed its check. With La, Al and Y, mean shifts from the blank were 0.37 V off, where predicting no shift gives 0.29, though the three came out in the measured order. From the stack with no layer, which wasn't the check's zero, they were 0.20 V off. The measured values were interpolated or scaled from other doses, and the other elements and quantities are unchecked at this one. Measured with Mg alone, in other stacks: −0.2 V (Ritzenthaler et al., ICICDT 2015) and −0.5 V (Sato et al., VLSI Symposium 2008), both at unknown doses. No measured shift was compared for Po.", "limits": "There is no silicon channel, gate metal or fixed charge, and the layer was put at the interface by hand. The potentials have no explicit long-range electrostatics. PET-MAD's energies favour large dipoles more than r²SCAN's do, so it probably exaggerates differences between layers. The slab's free faces can set its gap. The melt's height is fixed by an assumed volume for each oxide, which the added thickness mostly repeats.", "note": "This is one small glass. Its step scatters from glass to glass by 0.6 to 1.2 V, depending on the layer, so only the mean of many is a prediction. A state's shares are as the DFT code divides it among the atoms, and another division would give other shares.", "zero_of_the_shifts": "The blank only adds HfO₂ to HfO₂, which should shift nothing, yet its vacuum step lies 0.41 ± 0.05 V from that of the stack with no layer, for an unknown cause. So the zero of these shifts is unsure by about that much, and those from the blank were mostly more negative than the measured ones.", "threshold_shift_of_all_cells_V": {"mean": -0.661, "standard_error": 0.072, "cells": 127, "mean_from_the_stack_with_no_layer": -0.252}, "r2SCAN": {"vacuum_step_hafnia_less_silica_eV": 0.193, "slab_gap_eV": 2.743, "highest_filled_state_shares": {"O": 0.82, "Si": 0.0, "Hf": 0.04, "Po": 0.13, "Mg": 0.0}, "lowest_empty_state_shares": {"O": 0.47, "Si": 0.02, "Hf": 0.0, "Po": 0.5, "Mg": 0.02}, "threshold_shift_V": -1.663, "largest_force_left_eV_per_angstrom": 0.099, "dopants": {"Mg": {"effective_coordination_number": 4.51, "oxygen_bond_angstrom": 2.021, "share_of_its_oxygens_on_Si": 0.36, "share_of_its_oxygens_on_Hf": 0.44}, "Po": {"effective_coordination_number": 4.39, "oxygen_bond_angstrom": 2.132, "share_of_its_oxygens_on_Si": 0.15, "share_of_its_oxygens_on_Hf": 0.65}}, "Si_O_Si_bridges": 43, "oxygens_on_one_Si": 10, "O_O_bonds": 0}, "structure_from_the_learned_potentials": {"cell_angstrom": [10.5, 10.5, 30.0], "elements": "O O O O O Si Si O Si Si Si O Si Si O O O Si O Si Si O O Si Si Si O O O O O Si O O O O O O O O Si O O O Si O O O O O O O O Si O O O Si Si O Si Si Si O Si O Si O O O O O Hf O O O Hf O Hf O O O O O O O Hf O O O Hf Hf O O O O Hf O O O O O O Hf Hf O Hf O Hf O O Hf O O Hf Hf O O Hf O Hf O Hf O Hf O Hf O O Hf O Hf O O Hf O O O O O O O Hf Hf Po O O Po O O O O Po O Mg O Po O O O O O Po O Mg Mg O Po Mg Mg O O O Mg", "tags": "101011000000111100101101001100010011001110100001010111001011010010110110211222221212112212212221212111111112222111222112211211122212121221211211111111111111111111111111111111", "positions_angstrom": [[9.584, 7.406, 10.389], [6.463, 9.793, 5.277], [8.313, 5.87, 12.232], [7.145, 3.904, 5.658], [8.987, 6.616, 16.776], [9.317, 0.791, 9.028], [5.062, 9.721, 6.115], [4.737, 3.018, 6.201], [2.286, 0.317, 6.195], [1.471, 7.931, 7.464], [6.609, 5.971, 8.55], [3.157, 4.156, 7.931], [1.965, 5.332, 11.961], [9.562, 5.977, 11.198], [1.328, 8.189, 9.103], [5.493, 5.933, 12.453], [5.326, 6.929, 8.176], [5.747, 4.28, 6.393], [2.878, 6.572, 12.544], [3.699, 2.698, 7.391], [0.144, 8.624, 10.245], [4.763, 2.062, 11.406], [3.79, 0.089, 5.559], [6.877, 6.387, 11.725], [8.681, 3.822, 6.226], [6.807, 9.943, 8.544], [9.869, 9.968, 9.789], [2.361, 9.877, 15.795], [4.597, 8.189, 6.005], [6.177, 4.528, 7.944], [0.676, 4.201, 8.57], [3.826, 1.656, 10.076], [8.748, 3.639, 7.846], [8.982, 10.395, 5.338], [0.441, 5.929, 12.001], [6.748, 6.005, 10.15], [1.889, 9.407, 6.906], [8.011, 6.479, 7.83], [9.744, 2.174, 9.767], [7.682, 0.724, 9.039], [2.168, 4.035, 9.239], [4.516, 2.015, 8.61], [6.662, 1.799, 13.54], [9.978, 0.842, 7.554], [9.97, 1.032, 5.938], [5.452, 10.163, 7.654], [8.366, 7.775, 5.515], [2.476, 2.631, 10.008], [2.732, 6.909, 7.211], [1.128, 8.895, 11.482], [0.962, 0.732, 5.331], [4.165, 1.08, 13.882], [3.486, 0.118, 10.188], [4.383, 7.097, 12.796], [9.45, 2.54, 5.579], [2.49, 1.681, 7.068], [4.445, 8.209, 11.478], [7.912, 9.303, 5.856], [5.893, 9.01, 11.341], [6.322, 9.118, 9.812], [9.066, 6.73, 6.57], [8.24, 5.598, 15.818], [4.341, 6.862, 6.866], [4.889, 5.607, 5.961], [5.316, 1.285, 12.744], [9.337, 5.275, 5.888], [9.744, 3.665, 9.105], [5.89, 10.34, 12.195], [0.046, 7.358, 6.9], [2.377, 5.173, 10.386], [9.312, 4.728, 10.218], [7.828, 9.237, 7.49], [9.57, 9.422, 23.183], [9.217, 5.885, 21.047], [6.418, 4.095, 19.061], [0.183, 0.672, 22.903], [6.902, 7.671, 24.274], [5.75, 2.422, 24.713], [4.311, 2.42, 23.194], [2.942, 9.413, 24.656], [6.758, 8.349, 17.511], [0.498, 5.922, 24.719], [1.427, 7.93, 18.829], [5.751, 5.925, 24.713], [4.172, 7.535, 19.054], [9.233, 7.978, 19.029], [6.903, 4.172, 24.279], [2.941, 5.916, 24.667], [6.782, 2.383, 20.846], [0.184, 4.17, 22.907], [9.568, 2.422, 23.186], [2.726, 0.666, 20.519], [2.905, 0.67, 22.708], [5.431, 4.17, 22.897], [2.942, 2.412, 24.672], [4.014, 9.48, 21.027], [9.569, 5.922, 23.182], [6.868, 9.303, 20.346], [0.499, 2.419, 24.723], [9.155, 3.961, 18.942], [9.489, 4.586, 15.299], [1.544, 9.435, 20.84], [0.294, 10.491, 14.237], [2.61, 4.143, 20.615], [0.092, 9.527, 19.424], [3.868, 4.044, 19.007], [3.963, 1.015, 15.88], [5.432, 7.668, 22.888], [4.314, 5.918, 23.193], [2.908, 7.658, 22.708], [8.19, 2.426, 24.651], [8.08, 7.669, 20.616], [3.893, 1.021, 18.858], [5.007, 5.799, 17.109], [1.651, 7.667, 24.292], [1.649, 4.167, 24.299], [8.158, 4.172, 22.694], [1.329, 4.002, 18.829], [5.131, 5.743, 19.179], [8.158, 0.676, 22.694], [6.899, 0.672, 24.277], [9.29, 2.467, 21.056], [0.011, 2.355, 19.367], [8.19, 9.422, 24.644], [2.81, 7.785, 20.529], [1.597, 5.963, 20.491], [7.854, 0.641, 20.574], [2.906, 4.16, 22.715], [0.5, 9.42, 24.72], [4.315, 9.418, 23.185], [1.184, 7.664, 14.823], [1.651, 0.668, 24.295], [4.084, 2.427, 21.061], [0.186, 7.672, 22.898], [7.93, 4.195, 20.496], [5.751, 9.422, 24.706], [8.19, 5.926, 24.646], [9.321, 9.451, 21.121], [8.161, 7.67, 22.691], [6.783, 6.197, 20.257], [10.426, 9.495, 17.154], [5.429, 0.672, 22.892], [5.326, 2.425, 19.4], [0.512, 0.72, 16.281], [5.354, 4.575, 15.618], [5.071, 9.999, 16.447], [1.539, 2.407, 20.812], [1.895, 9.26, 13.845], [7.712, 9.391, 15.033], [1.281, 0.662, 18.963], [10.344, 2.256, 17.32], [7.012, 6.34, 15.036], [8.336, 0.368, 13.879], [1.295, 6.145, 16.957], [2.832, 8.914, 10.46], [1.995, 4.18, 13.047], [0.25, 5.93, 18.787], [4.584, 7.859, 14.163], [7.324, 4.277, 16.399], [9.259, 0.644, 19.194], [2.222, 1.815, 16.404], [9.048, 1.415, 15.418], [5.483, 9.543, 18.547], [4.823, 2.744, 16.642], [6.084, 8.236, 15.509], [8.828, 3.054, 16.536], [2.868, 4.474, 15.698], [1.184, 5.312, 14.956], [2.735, 3.471, 17.403], [8.666, 8.474, 17.125], [6.578, 0.874, 18.813], [6.959, 7.995, 11.991], [4.062, 5.803, 21.02], [1.477, 8.175, 16.814]]}, "structure_after_r2SCAN": {"cell_angstrom": [10.5, 10.5, 30.0], "elements": "O O O O O Si Si O Si Si Si O Si Si O O O Si O Si Si O O Si Si Si O O O O O Si O O O O O O O O Si O O O Si O O O O O O O O Si O O O Si Si O Si Si Si O Si O Si O O O O O Hf O O O Hf O Hf O O O O O O O Hf O O O Hf Hf O O O O Hf O O O O O O Hf Hf O Hf O Hf O O Hf O O Hf Hf O O Hf O Hf O Hf O Hf O Hf O O Hf O Hf O O Hf O O O O O O O Hf Hf Po O O Po O O O O Po O Mg O Po O O O O O Po O Mg Mg O Po Mg Mg O O O Mg", "tags": "101011000000111100101101001100010011001110100001010111001011010010110110211222221212112212212221212111111112222111222112211211122212121221211211111111111111111111111111111111", "positions_angstrom": [[9.523, 7.446, 10.375], [6.463, 9.793, 5.277], [8.263, 5.896, 12.199], [7.145, 3.904, 5.658], [8.689, 6.851, 16.516], [9.306, 0.811, 9.025], [5.062, 9.721, 6.115], [4.737, 3.018, 6.201], [2.286, 0.317, 6.195], [1.471, 7.931, 7.464], [6.609, 5.971, 8.55], [3.157, 4.156, 7.931], [1.92, 5.263, 11.858], [9.5, 5.996, 11.153], [1.287, 8.196, 9.088], [5.381, 5.948, 12.362], [5.326, 6.929, 8.176], [5.747, 4.28, 6.393], [2.777, 6.531, 12.471], [3.699, 2.698, 7.391], [0.108, 8.641, 10.242], [4.714, 2.074, 11.381], [3.79, 0.089, 5.559], [6.813, 6.415, 11.735], [8.681, 3.822, 6.226], [6.807, 9.943, 8.544], [9.837, 9.982, 9.778], [2.185, 10.155, 15.708], [4.597, 8.189, 6.005], [6.177, 4.528, 7.944], [0.676, 4.201, 8.57], [3.792, 1.668, 10.065], [8.748, 3.639, 7.846], [8.982, 10.395, 5.338], [0.406, 5.928, 11.884], [6.735, 6.039, 10.143], [1.889, 9.407, 6.906], [8.011, 6.479, 7.83], [9.745, 2.186, 9.763], [7.672, 0.746, 9.008], [2.166, 4.043, 9.217], [4.516, 2.015, 8.61], [6.615, 1.794, 13.441], [9.978, 0.842, 7.554], [9.97, 1.032, 5.938], [5.452, 10.163, 7.654], [8.366, 7.775, 5.515], [2.448, 2.637, 9.974], [2.732, 6.909, 7.211], [1.103, 8.929, 11.458], [0.962, 0.732, 5.331], [4.077, 1.19, 13.889], [3.434, 0.132, 10.163], [4.253, 7.11, 12.694], [9.45, 2.54, 5.579], [2.49, 1.681, 7.068], [4.367, 8.181, 11.355], [7.912, 9.303, 5.856], [5.799, 9.018, 11.325], [6.318, 9.159, 9.825], [9.066, 6.73, 6.57], [8.052, 5.881, 15.429], [4.341, 6.862, 6.866], [4.889, 5.607, 5.961], [5.208, 1.304, 12.747], [9.337, 5.275, 5.888], [9.741, 3.674, 9.103], [5.71, 10.318, 12.211], [0.046, 7.358, 6.9], [2.39, 5.225, 10.288], [9.246, 4.754, 10.166], [7.828, 9.237, 7.49], [9.254, 9.839, 22.674], [8.949, 6.315, 20.502], [6.15, 4.534, 18.545], [-0.133, 1.089, 22.395], [6.586, 8.088, 23.765], [5.435, 2.838, 24.204], [3.995, 2.837, 22.685], [2.626, 9.83, 24.147], [6.508, 8.446, 17.612], [0.182, 6.339, 24.21], [1.127, 8.324, 18.46], [5.435, 6.342, 24.204], [3.819, 7.936, 18.562], [8.999, 8.299, 18.64], [6.587, 4.589, 23.77], [2.625, 6.333, 24.158], [6.461, 2.838, 20.345], [-0.132, 4.587, 22.398], [9.252, 2.839, 22.677], [2.433, 1.073, 19.996], [2.589, 1.087, 22.199], [5.115, 4.587, 22.388], [2.626, 2.829, 24.163], [3.701, 9.897, 20.477], [9.253, 6.339, 22.673], [6.526, 9.761, 20.108], [0.183, 2.836, 24.214], [8.924, 4.462, 18.556], [9.34, 5.002, 14.811], [1.229, 9.922, 20.373], [0.233, 10.762, 13.999], [2.324, 4.559, 20.122], [-0.219, 9.911, 18.963], [3.589, 4.518, 18.485], [3.786, 1.246, 15.965], [5.116, 8.085, 22.379], [3.998, 6.335, 22.684], [2.592, 8.075, 22.199], [7.874, 2.842, 24.142], [7.69, 8.114, 20.126], [3.596, 1.381, 18.186], [4.968, 6.31, 16.62], [1.335, 8.084, 23.784], [1.333, 4.584, 23.79], [7.843, 4.589, 22.185], [1.03, 4.41, 18.452], [4.882, 6.18, 18.718], [7.842, 1.093, 22.185], [6.583, 1.089, 23.768], [8.961, 2.864, 20.551], [-0.293, 2.782, 18.898], [7.874, 9.839, 24.135], [2.438, 8.157, 20.054], [1.252, 6.345, 20.136], [7.559, 1.096, 20.089], [2.59, 4.576, 22.206], [0.184, 9.836, 24.211], [4.0, 9.835, 22.676], [1.106, 7.999, 14.498], [1.335, 1.085, 23.786], [3.778, 2.793, 20.475], [-0.129, 8.089, 22.39], [7.58, 4.612, 20.052], [5.435, 9.839, 24.198], [7.875, 6.342, 24.137], [9.006, 9.874, 20.607], [7.845, 8.086, 22.183], [6.449, 6.536, 19.965], [10.122, 9.77, 16.755], [5.113, 1.089, 22.383], [5.07, 2.843, 18.819], [0.359, 1.072, 16.109], [5.158, 4.828, 15.326], [4.841, 10.048, 16.226], [1.232, 2.748, 20.305], [1.883, 9.674, 13.71], [7.458, 9.51, 15.052], [0.986, 1.04, 18.314], [10.181, 2.805, 16.831], [6.85, 6.606, 14.623], [8.15, 0.331, 13.78], [0.946, 6.45, 16.582], [2.773, 8.928, 10.403], [1.907, 4.072, 12.854], [-0.226, 6.271, 18.519], [4.381, 7.926, 14.026], [7.174, 4.512, 15.949], [8.974, 1.071, 18.671], [2.046, 2.209, 15.92], [8.874, 1.526, 15.158], [5.152, 9.805, 18.343], [4.749, 3.063, 16.434], [5.728, 8.223, 15.518], [8.697, 3.342, 15.798], [2.803, 4.97, 15.433], [1.062, 5.757, 14.69], [2.327, 3.887, 16.996], [8.344, 8.748, 16.77], [6.262, 1.223, 18.406], [6.874, 8.023, 11.988], [3.749, 6.215, 20.508], [1.191, 8.468, 16.508]]}, "run_times": ["melt and quench of 2 cells with the learned potential PET-MAD, 64 runs (174 atoms): 2,159 to 5,844 s each on 4 vCPUs (AMD EPYC, Intel Xeon).", "r²SCAN relaxation, 128 runs (174 atoms): 508 to 2,954 s each on 16 vCPUs (AMD EPYC, Intel Xeon).", "HSE06 single point, 4 runs (174 atoms): 959 to 1,443 s each on 16 vCPUs (AMD EPYC)."]}